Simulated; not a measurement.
{"step": "CHCHCHCHC* → CHCHCHC* + CH*", "face": "TiSi(210)", "about": "Part of a network of reactions for the thermal atomic layer deposition of TiSi on itself. The slab was cut from the crystal at rev-vdW-DF2's lattice (a = 6.520, b = 3.632, c = 4.994 Å), and is 8.2 Å thick, with its lowest 56% of atoms held and Si outermost. In rev-vdW-DF2 it had the lowest surface energy of 38 endings of 9 low-index faces that aren't polar, each in its smallest cell, at chemical potentials midway between those of the film's equilibria with its two neighbouring solids. In rev-vdW-DF2's tests of this slab with Cl, CO and an adatom, a finer k-mesh than the energies' moved an energy of adsorption by up to 0.005 eV (0.3%), a wider cell (where the site was the same) by 0.006 eV (0.4%), and more held layers by 0.03 eV (1.6%), where the percentages are of those energies' mean size.", "method": "Plane-wave PAW DFT in our DFT code. rev-vdW-DF2 made the structures and vibrations, from starts that learned potentials proposed, and r²SCAN+rVV10, optB88-vdW and RPBE are single points on those structures. optB88-vdW is close kin to rev-vdW-DF2, so their agreement shows little, and RPBE has no dispersion, so it binds large fragments too weakly. A star marks what is adsorbed. Each fragment is alone in its cell on a clean face, where a film that grows is crowded and rough. Energies are electronic, with no zero-point energy unless they say so. The slab is Ti32Si32, with its lowest 36 atoms held, in a cell of 0.97 nm² by 25 Å, with a dipole correction. Its k-mesh is 2×2 shifted for structures and 3×3 shifted for energies, which are extrapolated from a Gaussian smearing of 0.2 eV. Each energy had a search for lower electronic states. rev-vdW-DF2's also tested for a magnet, and the other methods have spin only where it found one. Wavenumbers are with the slab held still, so by the reduced mass the stretch of a bond to one of its atoms is too low, by up to about half where that atom is much the lighter. Reactants and products are each at their lowest found, and apart, from runs that aren't among those timed here. Atoms count as bonded within 1.22 times the sum of their covalent radii plus 0.1 Å, and hollows of different stacking aren't told apart.", "search": "The learned potential PET-MAD began 18 scans and 40 guesses with the bonds half made, and refined the lowest, which it also tried at 24 other places. Another learned potential climbed from 32 copies of the lowest tops. DFT tried 1 of the lowest paths, and a lower one may exist. Moves between sites and conformers are taken to be faster than the step. One calculator jumped between all these structures, which is the likely cause of any warning on its trajectory's energy.", "known_errors": ["Against 15 barriers of small molecules on Ru, Rh, Ir and NiAl, derived from measurements (three are those of functionals that match molecular beams, one of them RPBE), the mean absolute error was 0.41 eV (46% of the mean size) in rev-vdW-DF2, 0.50 (55%) in r²SCAN+rVV10, 0.35 (39%) in optB88-vdW and 0.16 (18%) in RPBE. On average rev-vdW-DF2 put the 7 from the gas 0.56 eV (77%) too low, the 5 splittings on the surface 0.29 eV (31%) too low and the 3 recombinations 0.28 eV (22%) too high. In rev-vdW-DF2, 29 differences between them of over 0.2 eV (0.87 on average) were 58% off, and 86% had the right sign. So rev-vdW-DF2 missed our pass mark (0.2 eV and 25%, with differences under 50% off and 85% right in sign). RPBE met it. Trends between faces are barely tested. No measured case had a halogen, a precursor or a large ligand, or was on Mo or a silicide.", "A random 162 steps were searched again on PET-MAD alone, about three times as hard and from another seed. In rev-vdW-DF2 its top was over 0.1 eV lower (about 14% of a typical barrier) in 24, and that much higher in 11. Only 10 of the lower ones were converged saddles that lead to the products, and those were at most 0.5 eV lower.", "As a test of the program alone, VASP made r²SCAN+rVV10 single points on the same structures for 1099 steps of smaller fragments without spin. Its barriers differed from our DFT code's by a mean 0.004 eV (0.6% of their mean size), and by at most 0.03."], "outcome": "The top is a saddle that was converged on DFT's forces, with a negative curvature along its mode. DFT relaxations from its two sides gave the structures before and after it. Those could stop at 0.05 eV/Å, so either may be a shelf and no true minimum.", "top_above_the_reactants_eV": {"rev-vdW-DF2": 1.21, "r²SCAN+rVV10": 1.23, "optB88-vdW": 1.23, "RPBE": 1.28, "range": "0.07 eV, 6% of their mean size (0.02 eV without RPBE)"}, "reaction_energy_eV": {"rev-vdW-DF2": 0.0, "r²SCAN+rVV10": -0.05, "optB88-vdW": 0.01, "RPBE": 0.06, "range": "0.11 eV, of values near zero (0.06 eV without RPBE)", "signs": "differ, but only by RPBE's"}, "rates": {"about": "By transition-state theory, at kT/h over the highest in free energy of the top and the two sides, with no tunnelling, diffusion or count of equivalent paths. Where two fragments meet, a constant is per site, and is to be multiplied by both coverages. The adsorbate's atoms vibrate harmonically on a rigid slab, with imaginary modes and those under 50 cm⁻¹ raised to that, which understates the entropy of what is loosely bound.", "°C": [200, 300, 400], "forward": {"rev-vdW-DF2_zero_point_change_to_the_top_eV": -0.1, "rev-vdW-DF2_prefactor_over_the_top_at_300_°C_per_s": "8.5e+12", "log10_rate_constant_per_s": {"rev-vdW-DF2": [1.0, 3.2, 4.7], "r²SCAN+rVV10": [0.8, 2.9, 4.5], "optB88-vdW": [0.8, 2.9, 4.5], "RPBE": [0.3, 2.5, 4.1], "range": [0.7, 0.7, 0.6], "range_without_RPBE": [0.2, 0.3, 0.2]}}, "backward": {"rev-vdW-DF2_zero_point_change_to_the_top_eV": -0.02, "rev-vdW-DF2_prefactor_over_the_top_at_300_°C_per_s": "6.4e+12", "log10_rate_constant_per_s": {"rev-vdW-DF2": [0.1, 2.4, 3.9], "r²SCAN+rVV10": [-0.7, 1.7, 3.4], "optB88-vdW": [0.0, 2.2, 3.8], "RPBE": [0.0, 2.3, 3.9], "range": [0.8, 0.7, 0.5], "range_without_RPBE": [0.8, 0.7, 0.5]}}}, "in_rev-vdW-DF2": {"apart": {"CHCHCHCHC*": "C to 1 Si and 2 Ti (×2); C to 1 Ti (×2)", "CH*": "C to 1 Si and 2 Ti", "CHCHCHC*": "C to 2 Si and 2 Ti; C to 1 Ti (×2); C to 1 Si and 2 Ti"}, "along_the_path": {"before": {"eV_against_the_top_on_the_structures_mesh": -1.03, "parting_C6–C8_Å": 1.43, "bonded": "C to 1 Si and 2 Ti (×2); C to 1 Ti (×3); H to 1 Ti"}, "top": {"eV_against_the_top_on_the_structures_mesh": 0.0, "parting_C6–C8_Å": 2.21, "bonded": "C to 1 Si and 2 Ti (×3); C to 1 Ti (×2)"}, "after": {"eV_against_the_top_on_the_structures_mesh": -0.04, "parting_C6–C8_Å": 2.56, "bonded": "C to 1 Si and 2 Ti (×2); C to 1 Ti (×2); C to 2 Ti"}}, "at_the_top": {"bonds_to_the_slab_Å": {"C1–Si(s)": [1.88], "C1–Ti(s)": [2.05, 2.25], "C2–Ti(s)": [2.32], "C4–Ti(s)": [2.35], "C6–Ti(s)": [2.11, 2.27], "C6–Si(s)": [2.37], "C8–Si(s)": [1.85], "C8–Ti(s)": [2.03, 2.43]}, "own_bonds_Å": {"C1–C2": 1.41, "C2–H3": 1.1, "C2–C4": 1.42, "C4–H5": 1.09, "C4–C6": 1.42, "C6–H7": 1.12, "C8–H9": 1.09}, "bader_charge_e": -3.19, "bader_charges_e": {"C1": -1.27, "C2": -0.1, "H3": 0.05, "C4": -0.11, "H5": 0.05, "C6": -0.58, "H7": 0.04, "C8": -1.33, "H9": 0.07}, "work_function_eV": {"clean": 4.59, "with_it": 4.23}, "d_band_centre_of_the_bonded_atoms_when_clean_eV": 1.05, "largest_move_of_a_slab_atom_Å": 0.21, "wavenumbers_cm-1": "254i 200 225 240 314 362 399 417 504 530 570 653 725 757 771 823 867 1007 1089 1175 1220 1360 1378 2744 3028 3051 3058", "structure_Å": "C1 0.00 0.00 0.78; C2 -0.51 -0.84 1.78; H3 -1.37 -0.55 2.40; C4 0.03 -2.15 1.94; H5 -0.34 -2.81 2.73; C6 1.04 -2.60 1.05; H7 1.52 -3.58 1.33; C8 2.92 -1.45 1.00; H9 2.97 -1.56 2.08; Ti(s) -0.06 1.35 -0.76; Ti(s) -0.64 -1.87 -0.30; Si(s) 1.63 -0.56 0.02; Ti(s) 2.18 -3.07 -0.66; Ti(s) 4.24 -0.72 -0.37"}}, "run_times": ["a search for a fragment's poses with the learned potential PET-MAD (73 atoms): 417 s on 16 vCPUs (AMD EPYC).", "a search for a step's saddles with the learned potential PET-MAD (73 atoms): 336 s on 16 vCPUs (AMD EPYC).", "rev-vdW-DF2 search for a saddle and its ends in our DFT code, with the learned potential PET-MAD choosing the steps (73 atoms): 566 s on 16 vCPUs (AMD EPYC).", "rev-vdW-DF2 relaxation of a slab in our DFT code (64 atoms): 52 s on 16 vCPUs (Intel Xeon).", "rev-vdW-DF2 single point on a slab in our DFT code, with a search for lower electronic states, 3 runs (64 to 73 atoms): 60 to 240 s each on 16 vCPUs (AMD EPYC, Intel Xeon).", "r²SCAN+rVV10 single point on a slab in our DFT code, with a search for lower electronic states, 2 runs (64 to 73 atoms): 153 to 346 s each on 16 vCPUs (Intel Xeon).", "optB88-vdW single point on a slab in our DFT code, with a search for lower electronic states, 2 runs (64 to 73 atoms): 68 to 72 s each on 16 vCPUs (AMD EPYC, Intel Xeon).", "RPBE single point on a slab in our DFT code, with a search for lower electronic states, 2 runs (64 to 73 atoms): 32 to 34 s each on 16 vCPUs (Intel Xeon).", "searches for saddles and their ends with a learned potential, and not DFT (73 atoms): 18 s on one shared H100.", "rev-vdW-DF2 force constants of an adsorbate by finite differences in our DFT code, 2 runs (73 atoms): 308 to 608 s each on 16 vCPUs (Intel Xeon)."]}